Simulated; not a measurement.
{"formula": "NaCl", "space_group": "Fm-3m", "property": "a first look at the phonon spectrum and its stability", "method": {"name": "harmonic phonons in a learned potential, starting from the crystal as relaxed in r²SCAN", "program": "the learned potential PET-MAD", "settings": {"potential": "PET-MAD"}, "run_in": "PET-MAD", "by_quantity": ["standard entropy: PET-MAD, harmonic, on a structure that the potential relaxed and DFT didn't, at 298 K", "heat capacity: PET-MAD, harmonic, at constant volume, on a structure that the potential relaxed and DFT didn't, at 298 K", "highest phonon at Γ without LO–TO splitting: PET-MAD, harmonic, on a structure that the potential relaxed and DFT didn't"], "in_general": "The potential, and not DFT, relaxes the crystal. Force constants come from moving each atom in a supercell. A potential has no electric fields or spins, so the LO–TO splitting is missing. In PET-MAD, 14 of 217 non-magnetic crystals known at room temperature have imaginary modes, and nine in ten of the stable ones' entropies lie within 8% of measured ones (CRC Handbook; Robie and Hemingway, 1995). The potential gives the forces, and no DFT is run. Our own scripts relax the crystal, and find the force constants and frequencies at the calculated wavevectors. phonopy interpolates, and the scripts sum over its modes."}, "notes": ["Harmonic phonons in the learned potential PET-MAD, which learned r²SCAN, from moving each atom in a supercell at least 19 Å across. The potential itself relaxed the crystal, to 22.02 Å³ per atom, and every value here is for that structure, which DFT didn't relax. The potential has no electric fields, so a polar insulator's LO–TO splitting is missing, and the top of its spectrum may be too low.", "Dispersion: every mode's frequency in cm⁻¹ along three lines from Γ, in the reciprocal axes of the conventional cell, up to the wave that doubles the primitive cell. A point with * is interpolated."], "values": {"has_no_imaginary_phonon_by_a_learned_potential": true, "lowest_optical_phonon_at_Γ_(negative_if_imaginary)_by_a_learned_potential_in_cm⁻¹": 173, "highest_phonon_at_Γ_without_the_LO_shift_by_a_learned_potential_in_cm⁻¹": 173, "lowest_phonon_among_the_waves_that_double_the_cell_(negative_if_imaginary)_by_a_learned_potential_in_cm⁻¹": 84, "most_imaginary_phonon_(negative_or_0_if_there_is_none)_by_a_learned_potential_in_cm⁻¹": 0, "top_of_the_phonon_spectrum_by_a_learned_potential_in_cm⁻¹": 256, "mean_phonon_frequency_by_a_learned_potential_in_cm⁻¹": 147, "ratio_of_the_lowest_phonon_gap's_upper_edge_to_its_lower_(1_if_there_is_no_gap)_by_a_learned_potential": 1, "zero-point_energy_by_a_learned_potential_in_meV_per_atom": 27.4, "vibrational_entropy_at_298_K_by_a_learned_potential_in_J/(K·mol_of_atoms)": 35.3, "harmonic_heat_capacity_at_298_K_by_a_learned_potential_in_J/(K·mol_of_atoms)": 23.8}, "structure": {"cell": {"a": 5.606}, "sites": [["Na", "4a", 0, 0, 0], ["Cl", "4b", 0.5, 0.5, 0.5]], "relaxed_in": "r²SCAN", "starting_structure": "a measured one from the Crystallography Open Database"}, "notes_on_the_results": {"notes": ["Stability: no mode is imaginary at the wavevectors that were calculated, and the interpolation finds none between them, though it can miss a weak instability to a uniform strain.", "At Γ the optical modes are at 173 (×3) cm⁻¹. The whole spectrum's top is 256 cm⁻¹.", "On the zone's boundary, where a wave doubles the cell, the lowest mode at each point is 84 cm⁻¹ at X and 120 cm⁻¹ at L. The softest has 55% of its kinetic energy on Cl and 45% on Na, and moves the atoms mostly across the wavevector. Na moves furthest.", "The spectrum has no gap wider than 6 cm⁻¹.", "The mean frequency is 147 cm⁻¹. By element it is 156 for Na and 139 for Cl. At 298 K the root-mean-square displacement along one axis is 0.140 Å for Na and 0.127 Å for Cl.", "The zero-point energy is 27.4 meV per atom, and the vibrational free energy, with it, is −28 meV per atom at 298 K, −168 at 600 K and −414 at 1000 K. At 298 K the entropy is 35.3 and the heat capacity at constant volume 23.8 J/(K·mol of atoms), which is 96% of 3R. These leave out anharmonicity, thermal expansion and any part of the electrons or spins.", "Along (ζ, 0, 0), ζ = 0: 0 (×3), 173 (×3); ζ = 1/4*: 41 (×2), 73, 178 (×2), 221; ζ = 1/2: 63 (×2), 138, 178 (×2), 209; ζ = 3/4*: 79 (×2), 161, 179 (×2), 181; ζ = 1: 84 (×2), 142, 182 (×2), 192.", "Along (ζ, ζ, 0), ζ = 0: as above; ζ = 1/4: 51, 67, 94, 163, 176, 252; ζ = 1/2: 97, 120, 141, 156, 182, 206; ζ = 3/4: 100, 130, 134, 168, 184, 189; ζ = 1: 84 (×2), 142, 182 (×2), 192.", "Along (ζ, ζ, ζ), ζ = 0: as above; ζ = 1/8*: 41 (×2), 58, 172 (×2), 225; ζ = 1/4*: 76 (×2), 106, 166 (×2), 255; ζ = 3/8*: 104 (×2), 153 (×2), 157, 229; ζ = 1/2: 120 (×2), 143 (×2), 178, 220."]}, "run_times": {"this_calculation": ["The learned potential PET-MAD, relaxation, and finite-displacement phonons in a supercell (256 atoms, 12 displacements): 19 s on 4 vCPUs (AMD EPYC).", "phonopy, phonon spectrum and thermal properties from given force constants (2 atoms): 2 s on 4 vCPUs (AMD EPYC).", "phonopy, phonon dispersion from given force constants (2 atoms): 2 s on 4 vCPUs (AMD EPYC).", "Together these used 92 vCPU-seconds."]}}